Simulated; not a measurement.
{"formula": "BiTiS2", "space_group": "P3m1", "property": "Bader charges", "method": {"name": "r²SCAN+rVV10, with Bader's analysis of the density", "program": "our DFT code", "known_error": "In our tests on over 100 crystals, our DFT code's and VASP's mean charges of an element differed by 0.01 e in the median, and by about 0.3 e at most, in perchlorates, where our DFT code's match a calculation with all the electrons."}, "notes": ["A Bader charge is not an oxidation state: in a salt it's usually smaller, and in an alloy it also counts how the atoms share the space.", "Our own script averages the atoms' charges, and gives any maximum of the density on a bond between two like atoms of a non-metal or metalloid to those atoms.", "Electrons between the atoms, as in an electride, count as an atom's unless the density has a maximum there.", "The values leave out spin–orbit coupling."], "caution": "The crystal's structure or ground state is in some doubt; see the notes after the results.", "structure": {"cell": {"a": 3.413, "c": 8.35}, "sites": [["Bi", "1a", 0, 0, 0], ["Ti", "1b", "1/3", "2/3", 0.4974], ["S", "1a", 0, 0, 0.3247], ["S", "1c", "2/3", "1/3", 0.6686]], "relaxed_in": "r²SCAN+rVV10", "starting_structure": "a calculated one from the Alexandria database"}, "values": {"mean_charges_e": {"Bi": 0.44, "Ti": 1.75, "S": -1.09}, "mean_basin_volumes_Å3": {"Bi": 28.7, "Ti": 9.1, "S": 23.2}}, "ground_state": {"method": "r²SCAN+rVV10", "program": "our DFT code", "energy_above_hull_meV_per_atom": 48, "magnetic_order": "none"}, "notes_on_the_results": {"notes": ["The remaining notes are on the crystal's structure and ground state.", "Another structure of this formula, one from Alexandria in space group R-3m, lies 25 meV per atom below the crystal."]}, "run_times": {"this_property": ["Our DFT code, r²SCAN+rVV10 single point with Bader charges (4 atoms, 2,888 k-points): 35 s on 4 vCPUs (Intel Xeon)."]}}